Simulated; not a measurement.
{"step": "CH2CHCHCO* → CHCHCHCO* + H*", "face": "Ru(0001)", "about": "Part of a network of reactions for the thermal atomic layer deposition of Ru on itself. The slab was cut from the crystal at rev-vdW-DF2's lattice (a = 2.711, c = 4.276 Å), and is 6.4 Å thick, with its lowest 50% of atoms held. In rev-vdW-DF2's tests of this slab with Cl, CO and an adatom, a finer k-mesh than the energies' moved an energy of adsorption by up to 0.01 eV (0.5%), a wider cell (where the site was the same) by 0.01 eV (0.6%), and more held layers by 0.07 eV (3.3%), where the percentages are of those energies' mean size.", "method": "Plane-wave PAW DFT in our DFT code. rev-vdW-DF2 made the structures and vibrations, from starts that learned potentials proposed, and r²SCAN+rVV10, optB88-vdW and RPBE are single points on those structures. optB88-vdW is close kin to rev-vdW-DF2, so their agreement shows little, and RPBE has no dispersion, so it binds large fragments too weakly. A star marks what is adsorbed. Each fragment is alone in its cell on a clean face, where a film that grows is crowded and rough. Energies are electronic, with no zero-point energy unless they say so. The slab is Ru64, with its lowest 32 atoms held, in a cell of 1.02 nm² by 22.5 Å, with a dipole correction. Its k-mesh is 2×2 shifted for structures and 3×3 shifted for energies, which are extrapolated from a Gaussian smearing of 0.2 eV. Each energy had a search for lower electronic states. rev-vdW-DF2's also tested for a magnet, and the other methods have spin only where it found one. Wavenumbers are with the slab held still, so by the reduced mass the stretch of a bond to one of its atoms is too low, by up to about half where that atom is much the lighter. Reactants and products are each at their lowest found, and apart, from runs that aren't among those timed here. Free molecules and solids were relaxed in rev-vdW-DF2 too, in cells and meshes of their own, and each method has one cutoff for them and the slab. Atoms count as bonded within 1.22 times the sum of their covalent radii plus 0.1 Å, and hollows of different stacking aren't told apart.", "search": "The learned potential PET-MAD began 18 scans and 40 guesses with the bonds half made, and refined the lowest, which it also tried at 24 other places. Another learned potential climbed from 32 copies of the lowest tops. DFT tried 2 of the lowest paths, and a lower one may exist. Moves between sites and conformers are taken to be faster than the step. One calculator jumped between all these structures, which is the likely cause of any warning on its trajectory's energy.", "known_errors": ["Against 15 barriers of small molecules on Ru, Rh, Ir and NiAl, derived from measurements (three are those of functionals that match molecular beams, one of them RPBE), the mean absolute error was 0.41 eV (46% of the mean size) in rev-vdW-DF2, 0.50 (55%) in r²SCAN+rVV10, 0.35 (39%) in optB88-vdW and 0.16 (18%) in RPBE. On average rev-vdW-DF2 put the 7 from the gas 0.56 eV (77%) too low, the 5 splittings on the surface 0.29 eV (31%) too low and the 3 recombinations 0.28 eV (22%) too high. In rev-vdW-DF2, 29 differences between them of over 0.2 eV (0.87 on average) were 58% off, and 86% had the right sign. So rev-vdW-DF2 missed our pass mark (0.2 eV and 25%, with differences under 50% off and 85% right in sign). RPBE met it. Trends between faces are barely tested. No measured case had a halogen, a precursor or a large ligand, or was on Mo or a silicide.", "A random 162 steps were searched again on PET-MAD alone, about three times as hard and from another seed. In rev-vdW-DF2 its top was over 0.1 eV lower (about 14% of a typical barrier) in 24, and that much higher in 11. Only 10 of the lower ones were converged saddles that lead to the products, and those were at most 0.5 eV lower.", "As a test of the program alone, VASP made r²SCAN+rVV10 single points on the same structures for 1099 steps of smaller fragments without spin. Its barriers differed from our DFT code's by a mean 0.004 eV (0.6% of their mean size), and by at most 0.03."], "outcome": "The top is a saddle that was converged on DFT's forces, with a negative curvature along its mode. DFT relaxations from its two sides gave the structures before and after it. Those could stop at 0.05 eV/Å, so either may be a shelf and no true minimum.", "top_above_the_reactants_eV": {"rev-vdW-DF2": 0.39, "r²SCAN+rVV10": 0.36, "optB88-vdW": 0.54, "RPBE": 0.51, "range": "0.18 eV, 40% of their mean size (0.18 eV without RPBE)"}, "top_above_the_free_molecule_eV": {"rev-vdW-DF2": -2.95, "r²SCAN+rVV10": -3.39, "optB88-vdW": -2.63, "RPBE": -1.25, "range": "2.14 eV, 84% of their mean size (0.76 eV without RPBE)", "signs": "agree"}, "reaction_energy_eV": {"rev-vdW-DF2": -0.38, "r²SCAN+rVV10": -0.44, "optB88-vdW": -0.22, "RPBE": -0.24, "range": "0.22 eV, 69% of their mean size (0.22 eV without RPBE)", "signs": "agree"}, "rates": {"about": "By transition-state theory, at kT/h over the highest in free energy of the top and the two sides, with no tunnelling, diffusion or count of equivalent paths. Where two fragments meet, a constant is per site, and is to be multiplied by both coverages. The adsorbate's atoms vibrate harmonically on a rigid slab, with imaginary modes and those under 50 cm⁻¹ raised to that, which understates the entropy of what is loosely bound.", "°C": [200, 300, 400], "forward": {"rev-vdW-DF2_zero_point_change_to_the_top_eV": -0.16, "rev-vdW-DF2_prefactor_over_the_top_at_300_°C_per_s": "2.8e+12", "log10_rate_constant_per_s": {"rev-vdW-DF2": [10.0, 10.4, 10.8], "r²SCAN+rVV10": [10.2, 10.7, 11.0], "optB88-vdW": [8.3, 9.1, 9.6], "RPBE": [8.7, 9.4, 9.9], "range": [1.9, 1.6, 1.4], "range_without_RPBE": [1.9, 1.6, 1.4]}}, "backward": {"rev-vdW-DF2_zero_point_change_to_the_top_eV": 0.02, "rev-vdW-DF2_prefactor_over_the_top_at_300_°C_per_s": "9.3e+12", "log10_rate_constant_per_s": {"rev-vdW-DF2": [4.6, 6.1, 7.2], "r²SCAN+rVV10": [4.2, 5.8, 6.9], "optB88-vdW": [4.7, 6.2, 7.2], "RPBE": [4.8, 6.3, 7.3], "range": [0.6, 0.5, 0.4], "range_without_RPBE": [0.5, 0.4, 0.3]}}, "from_the_gas": {"about": "Of an ideal gas that is trapped at every collision, and then either leaves or takes this step, on 15 sites a nm².", "collisions_per_site_and_s_at_10_Pa": [9800.0, 8900.0, 8200.0], "log10_chance_per_collision": {"rev-vdW-DF2": [0.0, 0.0, 0.0], "r²SCAN+rVV10": [0.0, 0.0, 0.0], "optB88-vdW": [0.0, 0.0, 0.0], "RPBE": [0.0, 0.0, 0.0], "range": [0.0, 0.0, 0.0], "range_without_RPBE": [0.0, 0.0, 0.0]}}}, "in_rev-vdW-DF2": {"apart": {"CH2CHCHCO*": "C to 1 Ru (×3); C to 3 Ru; O to 1 Ru", "CHCHCHCO*": "C to 3 Ru (×2); H to 1 Ru; C to 1 Ru (×2); O to 1 Ru", "H*": "H to 3 Ru"}, "along_the_path": {"before": {"eV_against_the_top_on_the_structures_mesh": -0.09, "parting_C1–H2_Å": 1.17, "bonded": "C to 3 Ru (×2); H to 1 Ru; C to 1 Ru (×2); O to 1 Ru"}, "top": {"eV_against_the_top_on_the_structures_mesh": 0.0, "parting_C1–H2_Å": 1.45, "bonded": "C to 3 Ru (×2); H to 1 Ru; C to 1 Ru (×2); O to 1 Ru"}, "after": {"eV_against_the_top_on_the_structures_mesh": -0.68, "parting_C1–H2_Å": 2.82, "bonded": "C to 3 Ru (×2); H to 3 Ru; C to 1 Ru (×2); O to 1 Ru"}}, "at_the_top": {"bonds_to_the_slab_Å": {"C1–Ru(s)": [2.11, 2.17, 2.25], "H2–Ru(s)": [1.69], "C4–Ru(s)": [2.23], "C6–Ru(s)": [2.27], "C8–Ru(s)": [2.13, 2.22, 2.33], "O9–Ru(s)": [2.08]}, "own_bonds_Å": {"C1–H3": 1.13, "C1–C4": 1.45, "C4–H5": 1.09, "C4–C6": 1.46, "C6–H7": 1.09, "C6–C8": 1.44, "C8–O9": 1.29}, "bader_charge_e": -0.92, "bader_charges_e": {"C1": -0.37, "H2": 0.0, "H3": 0.05, "C4": -0.07, "H5": 0.06, "C6": -0.09, "H7": 0.07, "C8": 0.45, "O9": -1.02}, "work_function_eV": {"clean": 5.3, "with_it": 4.79}, "d_band_centre_of_the_bonded_atoms_when_clean_eV": -1.46, "largest_move_of_a_slab_atom_Å": 0.24, "wavenumbers_cm-1": "769i 128 183 238 315 344 358 426 488 531 551 621 716 771 822 902 943 1006 1072 1134 1247 1312 1365 1771 2632 3052 3065", "structure_Å": "C1 0.00 0.00 1.58; H2 -1.43 -0.09 1.79; H3 0.15 1.02 2.05; C4 0.72 -1.11 2.17; H5 1.53 -0.94 2.89; C6 0.00 -2.38 2.20; H7 0.24 -3.13 2.96; C8 -1.33 -2.33 1.64; O9 -2.36 -3.00 2.04; Ru(s) -1.45 -0.74 0.23; Ru(s) 1.35 -0.76 0.05; Ru(s) -0.02 1.63 0.02; Ru(s) 0.01 -3.13 0.06; Ru(s) -2.79 -3.13 0.01"}}, "notes": ["No barrier was sought between the gas and its adsorbed state."], "run_times": ["a search for a fragment's poses with the learned potential PET-MAD (73 atoms): 534 s on 16 vCPUs (AMD EPYC).", "a search for a step's saddles with the learned potential PET-MAD (73 atoms): 451 s on 16 vCPUs (AMD EPYC).", "rev-vdW-DF2 search for a saddle and its ends in our DFT code, with the learned potential PET-MAD choosing the steps (73 atoms): 498 s on 16 vCPUs (AMD EPYC).", "rev-vdW-DF2 relaxation of a slab in our DFT code (64 atoms): 29 s on 16 vCPUs (AMD EPYC).", "rev-vdW-DF2 single point on a slab in our DFT code, with a search for lower electronic states, 3 runs (64 to 73 atoms): 16 to 310 s each on 16 vCPUs (AMD EPYC).", "r²SCAN+rVV10 single point on a slab in our DFT code, with a search for lower electronic states, 2 runs (64 to 73 atoms): 130 to 215 s each on 16 vCPUs (AMD EPYC).", "optB88-vdW single point on a slab in our DFT code, with a search for lower electronic states, 2 runs (64 to 73 atoms): 32 to 71 s each on 16 vCPUs (AMD EPYC, Intel Xeon).", "RPBE single point on a slab in our DFT code, with a search for lower electronic states, 2 runs (64 to 73 atoms): 24 to 56 s each on 16 vCPUs (AMD EPYC).", "searches for saddles and their ends with a learned potential, and not DFT (73 atoms): 14 s on one shared H100.", "rev-vdW-DF2 force constants of an adsorbate by finite differences in our DFT code, 2 runs (73 atoms): 476 to 511 s each on 16 vCPUs (AMD EPYC)."]}